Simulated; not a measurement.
{"formula": "RbI", "space_group": "Fm-3m", "property": "phonon spectrum", "method": {"name": "harmonic phonons by finite displacements in r²SCAN+rVV10", "program": "The DFT code for the forces and phonopy 4.13 for the interpolation, with our own scripts for the force constants and sums", "known_error": "In our tests of r²SCAN on insulators without moments, the highest optical frequency at Γ, without any longitudinal shift, was typically 1.3% from the measured one (91 crystals) and the entropy at 298 K 1.2% (62), with nine in ten within about 6 and 4%, but one soft polar mode was 30% too low."}, "notes": ["The force constants are from frozen waves at 8 distinct wavevectors, on a superlattice that is at least 20 Å across.", "The LO–TO splitting is from Born charges and ε∞ found by perturbation theory with r²SCAN.", "The optical frequencies at Γ are without the shift of the longitudinal modes.", "The sums over the modes are given whether or not the crystal survives to each temperature, and leave out anharmonicity and thermal expansion.", "An instability between the calculated wavevectors could be missed, as could a weak one to a uniform strain.", "The Debye temperature is that of a Debye spectrum with the same mean frequency, and can lie far from the usual one, which rests on the sound waves.", "The dispersion's lines are in the reciprocal axes of the conventional cell, and run from Γ up to the wave that doubles the primitive cell. A point with * is interpolated, which is least sure for the lowest branches, and can make a real mode imaginary. At ζ = 0 the longitudinal modes have their shift for that direction.", "The values leave out spin–orbit coupling.", "The remaining notes are on the crystal's structure and ground state.", "The gap of a halide in r²SCAN+rVV10 is typically 25 to 35% too narrow, by our tests.", "With spin–orbit coupling a gap in r²SCAN+rVV10 is usually too narrow, so it needn't be nearer the real one than the gap without."], "structure": {"cell": {"a": 7.302}, "sites": [["Rb", "4a", 0, 0, 0], ["I", "4b", 0.5, 0.5, 0.5]], "relaxed_in": "r²SCAN+rVV10", "starting_structure": "a measured one from the Crystallography Open Database"}, "values": {"has_imaginary_modes": false, "highest_frequency_cm-1": 107, "optical_frequencies_at_gamma_cm-1": [82, 82, 82], "highest_longitudinal_frequency_at_gamma_cm-1": 107, "frequencies_at_zone_boundary_cm-1": {"X": [23, 23, 42, 84, 84, 87], "L": [55, 55, 65, 65, 66, 89]}, "dispersion_cm-1": {"(ζ, 0, 0)": {"ζ = 0": [0, 0, 0, 82, 82, 107], "ζ = 1/4*": [10, 10, 33, 83, 83, 101], "ζ = 1/2": [17, 17, 60, 83, 83, 83], "ζ = 3/4*": [22, 22, 55, 82, 84, 84], "ζ = 1": [23, 23, 42, 84, 84, 87]}, "(ζ, ζ, 0)": {"ζ = 0": [0, 0, 0, 82, 82, 107], "ζ = 1/4*": [15, 32, 37, 76, 83, 100], "ζ = 1/2": [28, 55, 62, 65, 84, 85], "ζ = 3/4*": [38, 39, 47, 78, 83, 86], "ζ = 1": [23, 23, 42, 84, 84, 87]}, "(ζ, ζ, ζ)": {"ζ = 0": [0, 0, 0, 82, 82, 107], "ζ = 1/8*": [17, 17, 21, 81, 81, 105], "ζ = 1/4": [33, 33, 41, 77, 77, 100], "ζ = 3/8*": [47, 47, 57, 71, 71, 94], "ζ = 1/2": [55, 55, 65, 65, 66, 89]}}, "density_of_states": {"bin_width_cm-1": 10, "percent_of_modes": [0, 2, 8, 11, 12, 13, 7, 16, 26, 3, 1]}, "mean_frequency_cm-1": 62, "mean_frequency_by_element_cm-1": {"Rb": 69, "I": 55}, "debye_temperature_of_the_mean_frequency_K": 118, "widest_gap_cm-1": 0, "zero_point_energy_meV_per_atom": 11.5, "vibrational_free_energy_meV_per_atom": {"50 K": 8, "100 K": -4, "200 K": -46, "298 K": -100, "600 K": -309, "1000 K": -648}, "vibrational_entropy_J_per_K_mol_atoms": {"50 K": 16.0, "100 K": 30.9, "200 K": 47.5, "298 K": 57.4, "600 K": 74.7, "1000 K": 87.5}, "isochoric_heat_capacity_J_per_K_mol_atoms": {"50 K": 19.0, "100 K": 23.2, "200 K": 24.5, "298 K": 24.7, "600 K": 24.9, "1000 K": 24.9}, "isochoric_specific_heat_at_298_K_J_per_g_K": 0.233, "mean_on_site_force_constant_N_per_m": {"Rb": 26, "I": 26}, "rms_displacement_along_one_axis_at_298_K_Å": {"Rb": 0.19, "I": 0.19}, "rms_displacement_along_one_axis_at_0_K_Å": {"Rb": 0.059, "I": 0.054}}, "measured": ["The measured heat capacity is 26.25 J/(K·mol of atoms), at 300 K (quoted by Nath et al., arXiv:1603.06924, 2016).", "The measured standard entropy is 59.2 J/(K·mol of atoms), at 298 K (quoted by the CRC Handbook of Chemistry and Physics, 2000).", "The measured highest infrared-active phonon that isn't an LO mode is 76 cm⁻¹, by far-infrared transmission, on a film (Fuller, thesis, 1965).", "A measured heat capacity is at constant pressure, and so tends to lie above one at constant volume. It also includes any share of the spins and of the conduction electrons.", "A measured entropy includes any share of the spins and of the conduction electrons, and what expansion adds, which a value at a fixed volume leaves out.", "A measured frequency includes anharmonicity, which a harmonic one leaves out, and a mode that the measurement doesn't see can lie higher.", "Measured: Debye temperature 115 K (measured at about half the Debye temperature).", "Measured: Debye temperature 102 K (from elastic constants).", "Measured: heat capacity 53.2 J/(mol K), or 26.6 J/(K·mol of atoms) (298 K).", "Measured: heat capacity 53.18 J/(mol K), or 26.59 J/(K·mol of atoms) (298 K).", "Measured: heat capacity 52.5 J/(mol K) (B1, 298.15 K).", "Measured: standard entropy 118 J/(mol K) (cubic, 298 K).", "Measured: standard entropy 118.4 J/(mol K), or 59.2 J/(K·mol of atoms) (298 K).", "Measured: zone-centre LO phonon 105 cm⁻¹ (NaCl structure, 80 K, inelastic neutron scattering).", "Measured: zone-centre LO phonon 3.1513 THz, or 105.12 cm⁻¹.", "Measured: zone-centre LO phonon 3.1513 THz."], "ground_state": {"method": "r²SCAN+rVV10", "program": "dft", "energy_above_hull_meV_per_atom": 0, "magnetic_order": "none"}, "notes_on_the_results": {"notes": ["The zone's boundary is listed only where a wave doubles the cell. The softest mode there has 62% of its kinetic energy on I and 38% on Rb, and moves the atoms mostly across the wavevector.", "The spectrum has no gap wider than 6 cm⁻¹."]}, "run_times": {"this_property": ["r²SCAN+rVV10 single point, 12 runs: from 6 s (2 atoms, 256 k-points) to 28 s (8 atoms, 64 k-points) on 4 vCPUs (AMD EPYC), summing to 3.7 min.", "r²SCAN DFPT permittivity and Born charges with their ground state (2 atoms, 5×5×5 k-mesh, further k-points of its own for the field's response): 7 s on 4 vCPUs (AMD EPYC).", "phonopy, phonon spectrum and thermal properties from given force constants (2 atoms): 2 s on 4 vCPUs (Intel Xeon).", "phonopy, phonon density of states from given force constants (2 atoms): 2 s on 4 vCPUs (Intel Xeon).", "phonopy, phonon dispersion from given force constants (2 atoms): 2 s on 4 vCPUs (Intel Xeon).", "Together these used 16 vCPU-minutes."]}}